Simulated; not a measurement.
{"formula": "Y2MgHfO6", "space_group": "P2_1/c", "property": "dielectric response", "method": {"name": "r²SCAN perturbation theory, at 0 K", "program": "dft", "known_error": "In our tests against measurements, in r²SCAN, electronic permittivities under 5, in transition metals' compounds, were typically 10% off (4 crystals), and static ones from 20 to 40 were 16% off (20, mostly measured at room temperature)."}, "notes": ["The indices and the reflectance, at normal incidence, hold well below the gap and above the vibrations, and the polarisability is by Clausius and Mossotti's relation. A single permittivity is a mean over directions, and the single index and the reflectance follow from the mean electronic permittivity. The principal indices are listed lowest first, and the birefringence is their spread.", "Tensors have x along a and y in the plane of a and b, and a Born tensor is that of the atom at its site's listed position, with a row for each direction of the field. An element's sites are numbered in the structure's order.", "The listed frequencies are harmonic, at Γ and transverse, with each degenerate set given once. Stability away from Γ wasn't calculated.", "The values leave out spin–orbit coupling.", "The remaining notes are on the crystal's structure and ground state.", "The gap in r²SCAN is typically 20 to 30% too narrow, by our tests."], "values": {"static_permittivity": 21.6, "electronic_permittivity": 4.02, "ionic_permittivity": 17.6, "refractive_index": 2.01, "principal_refractive_indices": [1.974, 2.014, 2.03], "birefringence": 0.056, "reflectance_below_the_gap": 0.112, "electronic_polarisability_Å3_per_formula_unit": 14.5, "static_permittivity_tensor": [[20.5, 0, -0.8], [0, 18.0, 0], [-0.8, 0, 26.4]], "electronic_permittivity_tensor": [[4.1, 0, 0.06], [0, 4.06, 0], [0.06, 0, 3.91]], "born_charges_e": [{"site": "Y", "mean": 3.79, "tensor": [[3.97, 0.2, 0.17], [0.07, 3.94, 0], [-0.09, 0.26, 3.46]]}, {"site": "Mg", "mean": 2.25, "tensor": [[2.2, 0.12, -0.12], [0.01, 2.32, 0.05], [0.07, 0.1, 2.24]]}, {"site": "Hf", "mean": 4.8, "tensor": [[4.88, 0.07, -0.05], [0.42, 4.73, -0.15], [0.45, 0.04, 4.8]]}, {"site": "O1", "mean": -2.41, "tensor": [[-2.72, 0.19, -0.2], [0.19, -2.33, 0.11], [-0.26, 0.02, -2.16]]}, {"site": "O2", "mean": -2.44, "tensor": [[-2.21, -0.21, -0.28], [-0.25, -2.97, -0.52], [-0.28, -0.48, -2.14]]}, {"site": "O3", "mean": -2.47, "tensor": [[-2.58, 0.4, 0.4], [0.41, -2.17, 0.25], [0.37, 0.23, -2.67]]}], "infrared_active_frequencies_cm-1": [81, 103, 119, 136, 149, 169, 175, 186, 202, 220, 247, 257, 259, 282, 285, 301, 337, 351, 351, 370, 374, 384, 388, 419, 420, 467, 503, 510, 518, 525, 542, 571, 576], "permittivity_that_each_adds": [0.17, 0.7, 0.02, 4.25, 0.04, 0.32, 0.22, 1.53, 0.47, 0.76, 1.9, 1.12, 0.46, 0.44, 1.23, 0.02, 0.55, 0.3, 0.15, 0.18, 0.37, 0.06, 0.67, 0.51, 0.71, 0.0, 0.14, 0.02, 0.02, 0.09, 0.06, 0.11, 0.02], "other_optical_frequencies_cm-1": [136, 139, 149, 159, 160, 214, 241, 271, 304, 312, 329, 329, 410, 425, 440, 459, 466, 513, 517, 539, 563, 612, 693, 696], "highest_polar_longitudinal_frequency_cm-1": 687}, "structure": {"cell": {"a": 5.397, "b": 5.677, "c": 9.487, "beta": 123.67}, "sites": [["Y", "4e", 0.225, 0.0629, 0.7466], ["Mg", "2a", 0, 0, 0], ["Hf", "2d", 0.5, 0, 0.5], ["O", "4e", 0.1295, 0.1941, 0.4373], ["O", "4e", 0.2372, 0.6985, 0.4295], ["O", "4e", 0.3808, 0.0547, 0.2526]], "relaxed_in": "r²SCAN", "starting_structure": "a guess, made by putting other elements into a known structure and scaling its cell"}, "ground_state": {"method": "r²SCAN", "program": "dft", "energy_above_hull_meV_per_atom": 37, "magnetic_order": "none"}, "notes_on_the_results": {"notes": ["Of the 17.6 that the ions add to the mean permittivity, 4.25 comes from the vibration at 136 cm⁻¹ (kinetic energy 50% O and 44% Y), 1.90 from that at 247 cm⁻¹ (54% O, 33% Hf and 11% Mg) and 1.53 from that at 186 cm⁻¹ (51% Y, 24% Hf and 23% O). The lowest vibration that adds 0.1 or more is at 81 cm⁻¹ (51% Hf, 29% Y and 19% O), and adds 0.17. The polar vibrations' mean frequency, weighted by what each adds and taken over inverse squares, is 185 cm⁻¹.", "The lowest optical vibration's kinetic energy is 51% Hf, 29% Y and 19% O, and the highest one's 99% O.", "The structure's symmetry forbids piezoelectricity."]}, "run_times": {"this_property": ["r²SCAN DFPT Γ-point phonons, permittivity and Born charges with their ground state (20 atoms, 36 k-points, further k-points of its own for the field's response): 95 s on 16 vCPUs (Intel Xeon)."]}}